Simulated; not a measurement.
{"formula": "V12AlSn2Sb", "space_group": "Pmmm", "property": "Mössbauer parameters", "of": {"nucleus": "121Sb"}, "method": {"name": "r²SCAN", "program": "dft", "known_error": "In our tests its isomer shifts missed 16 measured ones by 0.5 mm/s on average, and its quadrupole couplings missed 83 measured ones of various elements, three of them Sb's, by 10% in the median."}, "notes": ["The parameters are for atoms at rest. Velocities are for the γ ray of 37.13 keV. The coupling is eQVzz, for the ground level's tabulated quadrupole moment Q of −543 mb (Stone, IAEA, INDC(NDS)-0833, 2021).", "The hyperfine field rests on the calculated magnetic order, leaves out its orbital and dipolar parts, and isn't given as a value. At Sb in Pd₂MnSb it was 15% too large (Phys. Rev. C 13, OSTI 7362589).", "The isomer shift is against InSb, from the density at the nucleus by a straight line that is fitted to the measured shifts of 16 sites. In our tests that line put InSb itself at +0.47 mm/s, and not at zero. How well it ranks similar crystals hasn't been tested.", "Spin–orbit coupling is left out, which can move the gradients at and beside Sn and Sb. In our tests it moved some heavy elements' by next to nothing, and Bi's in Bi₂Se₃ by over half.", "The gradients are those of the magnetic state, whose order, uneven filling of the orbitals or slight distortion can give a site a gradient or an asymmetry that the structure's symmetry forbids."], "caution": "The crystal's structure or ground state is in some doubt; see the notes after the results.", "values": {"sites": {"Sb": {"isomer_shift_mm_per_s": 3.41, "quadrupole_coupling_mm_per_s": -1.05, "Vzz_1e21_V_per_m2": 2.39, "asymmetry": 0.28, "Vzz_axis": "at 75° to its shortest bond (to V)", "contact_hyperfine_field_T": null}}}, "structure": {"cell": {"a": 4.906, "b": 4.934, "c": 9.764}, "sites": [["V", "2i", 0.2676, 0, 0], ["V", "2j", 0.2528, 0, 0.5], ["V", "2r", 0, 0.5, 0.1205], ["V", "2r", 0, 0.5, 0.3727], ["V", "4v", 0.5, 0.2556, 0.243], ["Al", "1f", 0.5, 0.5, 0], ["Sn", "2q", 0, 0, 0.2491], ["Sb", "1h", 0.5, 0.5, 0.5]], "relaxed_in": "r²SCAN", "starting_structure": "a calculated one, made by putting other elements into a structure from the Materials Project or the Crystallography Open Database and relaxing it with the learned potential PET-OMat"}, "ground_state": {"method": "r²SCAN", "program": "dft", "energy_above_hull_meV_per_atom": 49, "magnetic_order": "antiferromagnetic"}, "notes_on_the_results": {"notes": ["At Sb the calculation gives a contact hyperfine field of zero.", "By Löwdin's projections, Sb's valence shell holds 1.46 s and 3.81 p electrons, of which the p orbital along the axis of Vzz holds 1.26 electrons, and the two across it 1.27 each on average. These counts move charge from anions to cations, so they compare only between sites with like neighbours, and to about 0.03 electron. In our tests an imbalance of under 0.2 electron followed the gradient poorly. In a few test crystals an s electron was worth about −19 mm/s of shift, and a p electron +1.", "The remaining notes are on the crystal's structure and ground state.", "DFT often gives a metal weak moments that the real one lacks, so this one's may not be real.", "In its magnetic order, a distortion strains the crystal by up to 0.4% and shifts atoms by up to 0.05 Å, which is averaged out in the structure that is given."]}, "run_times": {"this_property": ["r²SCAN single point with electric field gradients, 2 runs (16 atoms, spin-polarised): 3.8 min (360 k-points) and 8.4 min (800 k-points) on 16 vCPUs (AMD EPYC).", "r²SCAN single point (16 atoms, 392 k-points, spin-polarised): 4.5 min on 16 vCPUs (AMD EPYC).", "Together these used 4.5 vCPU-hours."]}}